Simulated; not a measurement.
{"formula": "Cr3FeIr12", "space_group": "P4/mmm", "property": "magnetic ground state among collinear orders", "method": {"name": "r²SCAN", "program": "dft", "known_error": "On metals of V to Ni other than oxides and halides in our tests, it told rightly whether a magnet has a net moment or is an antiferromagnet in 82 of 96, made strong magnets' net moments 14% too large on average, and gave moments to 13 of 22 that have no magnetic order. Its competing phases and elements may have used any of our builds. Put on one zero, their energies agreed within 0.13 meV per atom in nine of ten, but about one magnetic run in fifty ended in another state."}, "notes": ["The moments are spins alone, and a site's is that within a sphere whose radius is about 0.4 of its atom's shortest bond.", "A label such as Cr1 counts that element's sites, in the structure's order.", "The values with spin–orbit coupling rest on a further run, with no atom moved and the spins started along c. All the others leave it out.", "The polarisation is averaged over about 0.1 eV.", "Moments that are too large can reverse the polarisation's sign, as they do in iron.", "r²SCAN puts the magnetic metals Cr, Fe and Co too low in energy beside many of their compounds, so one that has been made can seem unstable, most of all where that element is among its competing phases.", "In our tests r²SCAN made most magnetic metals' net moments too large, a few by over half. A weak moment can be several times too large, and even a large one may not be real."], "caution": "Some of these results are doubtful; see the notes after them.", "structure": {"cell": {"a": 3.807, "c": 15.231}, "sites": [["Cr", "1a", 0, 0, 0], ["Cr", "2g", 0, 0, 0.2495], ["Fe", "1b", 0, 0, 0.5], ["Ir", "1c", 0.5, 0.5, 0], ["Ir", "1d", 0.5, 0.5, 0.5], ["Ir", "2h", 0.5, 0.5, 0.2499], ["Ir", "4i", 0, 0.5, 0.1251], ["Ir", "4i", 0, 0.5, 0.374]], "relaxed_in": "r²SCAN", "starting_structure": "a calculated one from the Alexandria database"}, "values": {"magnetic_order": "ferrimagnetic", "kind_of_order_is_decided_in_this_method": true, "net_moment_μB_per_formula_unit": 0.5, "magnetisation_T": 0.026, "site_moments_μB": {"Cr1": 2.4, "Cr2": 2.29, "Fe": -3.21, "Ir1": -0.33, "Ir2": -0.25, "Ir3": -0.26, "Ir4": -0.31, "Ir5": -0.29}, "spin_polarisation_at_fermi_level_percent": 22, "with_spin_orbit": {"sizes_of_spin_moments_μB": {"Cr": {"from": 2.3, "to": 2.4}, "Fe": 3.2, "Ir": 0.28}, "net_spin_moment_μB_per_formula_unit": 0.63}, "without_it_on_the_same_k_points": {"sizes_of_spin_moments_μB": {"Cr": 2.32, "Fe": 3.21, "Ir": 0.29}, "net_spin_moment_μB_per_formula_unit": 0.51}, "list_of_orders": [{"order": "the ground state's order (spins opposed in all of the Cr2–Fe pairs at 3.79 Å, none of the Cr1–Cr1 pairs at 3.81 Å and none of the Cr1–Cr2 pairs at 3.82 Å)", "energy_meV_per_magnetic_atom": -1.6}, {"order": "parallel spins", "energy_meV_per_magnetic_atom": 0}, {"order": "spins opposed in half of the Cr2–Fe pairs at 3.79 Å, none of the Cr1–Cr1 pairs at 3.81 Å and half of the Cr1–Cr2 pairs at 3.82 Å", "energy_meV_per_magnetic_atom": 36}]}, "ground_state": {"method": "r²SCAN", "program": "dft", "energy_above_hull_meV_per_atom": 13}, "notes_on_the_results": {"notes": ["By their coarse meshes of k-points, the list's energies can be several meV off.", "Spins are opposed in all of the Cr2–Fe pairs at 3.82 Å and in none of the Cr1–Cr2 pairs at 5.38 Å.", "This is the lowest state found from 15 collinear starts. The list's distances and energies, per Cr or Fe atom, are from rougher runs with fewer k-points, on the structure relaxed from parallel spins. With the two compared states relaxed and with the full k-points, this state lies 4.6 meV per Cr or Fe atom below parallel spins. The list leaves out further states, from +52 up."]}}